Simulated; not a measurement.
{"formula": "LiCr3O8", "space_group": "C2/m", "property": "relaxed structure and formation energy", "method": {"name": "r²SCAN+U (U = 1 eV on Cr)", "program": "dft", "known_error": "On oxides and halides with a U in our tests, it missed measured formation enthalpies by 0.03 eV per atom and volumes by 1% on average. Its competing phases and elements may have used any of our builds. Put on one zero, their energies agreed within 0.13 meV per atom in nine of ten, but about one magnetic run in fifty ended in another state."}, "notes": ["A learned potential took the relaxation's first steps, and DFT finished it. No distortion of lower symmetry was looked for, except any that an order of spins or orbitals brings, so the crystal may be unstable against one.", "The hull is built from a list of measured and predicted phases of these elements, in the same method. Most of those were relaxed by a learned potential and then loosely by DFT, which in a few left the potential's cell as it was.", "The energies of the metals with a U, and of O₂, F₂ and Cl₂, each have a shift that is fitted to measured formation enthalpies.", "A label such as Cr1 counts that element's sites, in the structure's order.", "The formation energy is relative to bcc Li, Cr's fitted energy and O₂'s fitted energy.", "The relaxed crystal is itself among the listed phases, one from the Materials Project.", "Its gap is called direct or indirect in the zone of the magnetic cell, which is twice as large as the crystal's primitive cell and folds its bands.", "In our tests on oxides, the gap in r²SCAN with a U missed measured ones by 0.5 eV on average, and was about as often too wide as too narrow.", "r²SCAN+U can choose the wrong magnetic order, or give one to a crystal that really has none."], "values": {"formation_energy_eV_per_atom": -1.919, "energy_above_hull_meV_per_atom": 0, "band_gap_eV": 1.91, "gap_is_direct": false, "least_direct_gap_eV": 1.97, "density_g_per_cm3": 3.44, "volume_Å3_per_atom": 11.7, "magnetic_order": "antiferromagnetic", "kind_of_order_is_decided_in_this_method": true, "net_moment_μB_per_formula_unit": 0.0, "dimensions_of_bonding": 3, "is_polar": false, "nearest_neighbours_Å": {"Cr–O": 1.58, "Li–O": 2.14}, "neighbours": {"Li": "6 O (2 at 2.14 and 4 at 2.16 Å) [LiO₆ octahedron, angles 77 to 103°]", "Cr1": "6 O (2 at 1.95 and 4 at 1.97 Å) [CrO₆ octahedron, angles 86 to 94°]", "Cr2": "4 O (1 at 1.58, 1 at 1.63 and 2 at 1.69 Å) [CrO₄ tetrahedron]", "O1": "2 Cr at 1.63 and 1.95 Å (138° apart)", "O2": "1 Cr at 1.58 Å and 1 Li at 2.14 Å", "O3": "2 Cr at 1.69 and 1.97 Å and 1 Li at 2.16 Å"}, "shortest_distances_of_other_pairs_Å": {"Li–Cr": 3.11, "Cr–Cr": 3.32}, "lowest_mixture_of_other_formulas": [{"formula": "Cr5O12", "space_group": "Pbcn", "share_of_atoms": 0.708, "formation_energy_eV_per_atom": -1.84, "structure_is_from": "the Materials Project"}, {"formula": "Li2CrO4", "space_group": "R-3", "share_of_atoms": 0.292, "formation_energy_eV_per_atom": -2.08, "structure_is_from": "the Materials Project"}], "energy_above_that_mixture_meV_per_atom": -9}, "structure": {"cell": {"a": 8.289, "b": 5.452, "c": 6.216, "beta": 91.16}, "sites": [["Li", "2a", 0, 0, 0], ["Cr", "2c", 0, 0, 0.5], ["Cr", "4i", 0.3567, 0, 0.2573], ["O", "4i", 0.2319, 0, 0.4574], ["O", "4i", 0.2575, 0, 0.0375], ["O", "8j", 0.0274, 0.2461, 0.7302]], "relaxed_in": "r²SCAN+U (U = 1 eV on Cr)", "before_relaxation": {"source": "a calculated one from the Alexandria database", "space_group": "C2/m", "cell": {"a": 8.482, "b": 5.533, "c": 6.436, "beta": 91.61}, "sites": [["Li", "2a", 0, 0, 0], ["Cr", "2c", 0, 0, 0.5], ["Cr", "4i", 0.3545, 0, 0.2603], ["O", "4i", 0.2312, 0, 0.4557], ["O", "4i", 0.2538, 0, 0.0447], ["O", "8j", 0.031, 0.246, 0.7281]]}}, "notes_on_the_results": {"notes": ["Through its 6 O, Li shares edges with 2 Cr, and corners with 6 Cr. Through its 6 O, Cr1 shares edges with 2 Li, and corners with 6 Cr (Cr–O–Cr 131 to 138°). Through its 4 O, Cr2 shares corners with 3 Li and 3 Cr (Cr–O–Cr 131 to 138°).", "Another structure of this formula, one from the Materials Project in space group Pnnm, lies 3 meV per atom below the crystal, which counts as a tie, and has nearly the same volume.", "Occupations of the d shells' natural orbitals, out of 1 for each spin, with U = 1 eV on Cr: Cr1, majority 0.97, 0.95, 0.94, 0.30 × 2 and minority 0.24 × 2, 0.10, 0.09 × 2; Cr2, majority 0.45 × 3, 0.43, 0.42 and minority 0.45, 0.44, 0.43, 0.41, 0.39."]}, "run_times": {"relaxation_and_ground_state": ["The learned potential PET-OMat, first guess at the structure, which DFT may not use (12 atoms): 7 s on 4 vCPUs (AMD EPYC).", "r²SCAN+U single point, 10 runs: from 6 s (12 atoms, 48 k-points, light settings) to 13 s (24 atoms, 24 k-points, spin-polarised, light settings) on 4 vCPUs (AMD EPYC), summing to 1.7 min.", "r²SCAN+U single point, 5 runs (spin-polarised): from 6 s (24 atoms, 24 k-points, light settings) to 19 s (24 atoms, 144 k-points) on 16 vCPUs (AMD EPYC), summing to 51 s.", "r²SCAN+U relaxation (12 atoms, 60 k-points, spin-polarised, 8 steps): 7 s on 16 vCPUs (AMD EPYC).", "r²SCAN+U single point with band energies, 3 runs (24 atoms, 144 k-points, spin-polarised): from 26 s (bands at 30 k-points) to 44 s (bands at 118 k-points) on 16 vCPUs (AMD EPYC), summing to 1.9 min.", "Together these used 52 vCPU-minutes."]}}